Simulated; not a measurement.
{"formula": "RbZnI3", "space_group": "Cmc2_1", "property": "band gap", "method": {"name": "HSE06, without phonons or spin–orbit coupling, but for the values that name the coupling", "program": "dft"}, "notes": ["The change that spin–orbit coupling makes to the gap is from HSE06 made self-consistent with it."], "caution": "The crystal's structure or ground state is in some doubt; see the notes after the results.", "structure": {"cell": {"a": 8.318, "b": 14.481, "c": 6.765}, "sites": [["Rb", "4a", 0, 0.1384, 0], ["Zn", "4a", 0, 0.4264, 0.124], ["I", "4a", 0, 0.4002, 0.5131], ["I", "8b", 0.2317, 0.145, 0.51]], "relaxed_in": "r²SCAN+rVV10", "starting_structure": "a calculated one from the Open Quantum Materials Database"}, "values": {"band_gap_eV": 4.06, "gap_type": "direct", "valence_top_at": "Γ", "conduction_bottom_at": "Γ", "least_direct_gap_eV": 4.06, "band_gap_with_spin_orbit_eV": 3.77, "least_direct_gap_with_spin_orbit_eV": 3.77}, "ground_state": {"method": "r²SCAN+rVV10", "program": "dft", "energy_above_hull_meV_per_atom": 20, "band_gap_eV": 3.51, "band_gap_with_spin_orbit_eV": 3.24, "magnetic_order": "none"}, "notes_on_the_results": {"notes": ["The remaining notes are on the crystal's structure and ground state.", "The crystal's relaxation moved far from the starting structure.", "The crystal's relaxation began in space group P2_1 with 10 atoms in the primitive cell, and ended within 0.03 Å of the higher symmetry of space group Cmc2_1."], "on_the_method": {"known_error": "In our tests on ten ionic halides to which it gave 4 to 6 eV, HSE06 was 1.1 to 2.6 eV narrower than the measured band gap."}}, "run_times": {"this_property": ["HSE06 single point with band energies (10 atoms, 20 k-points, bands at 7 k-points): 39 s on 16 vCPUs (Intel Xeon).", "HSE06 single point (10 atoms, 12 k-points): 14 s on 16 vCPUs (Intel Xeon).", "HSE06+SOC single point (10 atoms, 12 k-points): 2.4 min on 16 vCPUs (Intel Xeon).", "Together these used 53 vCPU-minutes."]}}